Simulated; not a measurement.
{"material": "amorphous Ho₀.₉Ca₀.₁O₁.₄₅ on GaN", "family": "amorphous insulators on GaN and silicon carbide", "design": {"channel": "GaN", "host": "Ho", "guest": "Ca", "share": 0.1, "nitrogen": 0}, "what": "one periodic stack of amorphous Ho₀.₉Ca₀.₁O₁.₄₅ and GaN(0001), with two interfaces", "formula": "Ca4Ga120Ho38H18N120O70", "method": "Quenched from the melt with the learned potential PET-MAD, and partly relaxed in r²SCAN (our DFT code) with the channel's inner planes held. The barriers use this stack's line-up, HSE06 edges for the channel, and dielectric-dependent PBE0 edges for the vibrating glass. The channel is two mirrored halves, whose backs are capped with hydrogen and face each other across a gap.", "check_against_measurements": {"summary": "Barriers for holes were compared with 18 photoemission values from three groups, mostly of simple oxides on GaN. A change of insulator within one group's values was 0.63 eV off, against 1.03 eV for predicting no change, but among the metal oxides alone it was hardly better than predicting no change. Barriers for electrons failed the same check (1.6 eV off, no better than no change), and oxynitrides, the interface's own dipole and the other properties are unchecked.", "properties": {"barrier for holes": {"bar": "missed, with an error in a change of 0.63 eV, where 0.5 was allowed and predicting no change gives 1.03", "least_change_taken_as_resolved": "0.65 eV"}}, "failed": {"barrier for electrons": "an error in a change of 1.63 eV, against a bar of 0.50 and 1.60 for predicting no change"}}, "known_limit": "Against 12 measured cases on GaN and SiC, ten of this method's conduction edges were within about 0.8 eV, as often high as low. MgO's was about 3 eV too low, and that of an oxide of Al and Ti 1.5 eV too high. So a change in the barrier for electrons between insulators was no better than predicting none. Where our DFT code holds a lanthanide's 4f shell in the core, it uses pslibrary's PAW files with an added f projector. That projector was set by agreement with VASP, so a repeat in VASP isn't wholly independent.", "caveats": ["The learned potential treated Ho as Y. DFT has Ho with its 4f shell in the core, so the edges leave out any 4f levels.", "By our own rule, a cell is partly crystallised if its cations' strongest Bragg peak is over half a perfect crystal's. Glassy ones have 0.15 to 0.4 of it, and some lie between.", "The hybrid's gaps of these glasses can miss those of real films by about 2 eV either way. Silica's is 9.9 eV against a measured 8.9 (Afanas'ev and Stesmans, 2000), and MgO's barriers on GaN are 2.3 eV for holes and 0.1 for electrons, against a measured 1.2 and 2.8 (Supardan and colleagues, 2019)."], "quench_ps": 13.8, "partly_crystallised": false, "strongest_bragg_peak_of_the_cations": 0.425, "barriers_ev": {"electrons": 1.296, "holes": 1.007}, "r2scan_gap_at_one_k_point_ev": 2.201, "largest_force_left_ev_angstrom": 0.054, "structure_from_learned_potential": {"lattice_angstrom": [[9.567, 5.524, 0.0], [-9.567, 5.524, 0.0], [0.0, 0.0, 48.627]], "sites_fractional": [["Ga", 0.9941, 0.4998, 0.5779], ["Ga", 0.1739, 0.8353, 0.5785], ["Ga", 0.0053, 0.0005, 0.5774], ["Ga", 0.1675, 0.3331, 0.5743], ["Ga", 0.3302, 0.6645, 0.5776], ["Ga", 0.3345, 0.1619, 0.5768], ["Ga", 0.4965, 0.4991, 0.5677], ["Ga", 0.6648, 0.8322, 0.5792], ["Ga", 0.5037, 0.9954, 0.5774], ["Ga", 0.6621, 0.3376, 0.5776], ["Ga", 0.8299, 0.6626, 0.5778], ["Ga", 0.8327, 0.171, 0.578], ["N", 0.1641, 0.6651, 0.5644], ["N", 0.338, 0.9985, 0.5635], ["N", 0.1693, 0.1653, 0.5631], ["N", 0.3319, 0.5019, 0.5616], ["N", 0.4997, 0.8284, 0.5637], ["N", 0.4954, 0.3312, 0.5624], ["N", 0.666, 0.6673, 0.5637], ["N", 0.834, 0.0002, 0.5655], ["N", 0.6647, 0.1693, 0.5646], ["N", 0.8295, 0.4992, 0.5633], ["N", 0.0007, 0.8303, 0.565], ["N", 0.9996, 0.3345, 0.5637], ["Ga", 0.1659, 0.6666, 0.5243], ["Ga", 0.3339, 0.999, 0.5237], ["Ga", 0.1669, 0.1659, 0.5233], ["Ga", 0.3313, 0.5008, 0.5219], ["Ga", 0.5001, 0.8326, 0.5239], ["Ga", 0.4996, 0.3306, 0.5223], ["Ga", 0.6694, 0.6697, 0.5229], ["Ga", 0.8336, 0.0004, 0.5247], ["Ga", 0.6663, 0.1668, 0.5243], ["Ga", 0.8332, 0.5, 0.5237], ["Ga", 0.0008, 0.833, 0.5244], ["Ga", 0.9989, 0.3335, 0.5237], ["N", 0.0, 0.5, 0.5104], ["N", 0.1667, 0.8333, 0.5104], ["N", 0.0, 0.0, 0.5104], ["N", 0.1667, 0.3333, 0.5104], ["N", 0.3333, 0.6667, 0.5104], ["N", 0.3333, 0.1667, 0.5104], ["N", 0.5, 0.5, 0.5104], ["N", 0.6667, 0.8333, 0.5104], ["N", 0.5, 0.0, 0.5104], ["N", 0.6667, 0.3333, 0.5104], ["N", 0.8333, 0.6667, 0.5104], ["N", 0.8333, 0.1667, 0.5104], ["Ga", 0.0, 0.5, 0.4702], ["Ga", 0.1667, 0.8333, 0.4702], ["Ga", 0.0, 0.0, 0.4702], ["Ga", 0.1667, 0.3333, 0.4702], ["Ga", 0.3333, 0.6667, 0.4702], ["Ga", 0.3333, 0.1667, 0.4702], ["Ga", 0.5, 0.5, 0.4702], ["Ga", 0.6667, 0.8333, 0.4702], ["Ga", 0.5, 0.0, 0.4702], ["Ga", 0.6667, 0.3333, 0.4702], ["Ga", 0.8333, 0.6667, 0.4702], ["Ga", 0.8333, 0.1667, 0.4702], ["N", 0.1667, 0.6667, 0.457], ["N", 0.3333, 1.0, 0.457], ["N", 0.1667, 0.1667, 0.457], ["N", 0.3333, 0.5, 0.457], ["N", 0.5, 0.8333, 0.457], ["N", 0.5, 0.3333, 0.457], ["N", 0.6667, 0.6667, 0.457], ["N", 0.8333, 1.0, 0.457], ["N", 0.6667, 0.1667, 0.457], ["N", 0.8333, 0.5, 0.457], ["N", 0.0, 0.8333, 0.457], ["N", 1.0, 0.3333, 0.457], ["Ga", 0.1667, 0.6667, 0.4168], ["Ga", 0.3333, 1.0, 0.4168], ["Ga", 0.1667, 0.1667, 0.4168], ["Ga", 0.3333, 0.5, 0.4168], ["Ga", 0.5, 0.8333, 0.4168], ["Ga", 0.5, 0.3333, 0.4168], ["Ga", 0.6667, 0.6667, 0.4168], ["Ga", 0.8333, 1.0, 0.4168], ["Ga", 0.6667, 0.1667, 0.4168], ["Ga", 0.8333, 0.5, 0.4168], ["Ga", 0.0, 0.8333, 0.4168], ["Ga", 1.0, 0.3333, 0.4168], ["N", 0.0, 0.5, 0.4036], ["N", 0.1667, 0.8333, 0.4036], ["N", 0.0, 0.0, 0.4036], ["N", 0.1667, 0.3333, 0.4036], ["N", 0.3333, 0.6667, 0.4036], ["N", 0.3333, 0.1667, 0.4036], ["N", 0.5, 0.5, 0.4036], ["N", 0.6667, 0.8333, 0.4036], ["N", 0.5, 0.0, 0.4036], ["N", 0.6667, 0.3333, 0.4036], ["N", 0.8333, 0.6667, 0.4036], ["N", 0.8333, 0.1667, 0.4036], ["Ga", 0.0, 0.5, 0.3634], ["Ga", 0.1667, 0.8333, 0.3634], ["Ga", 0.0, 0.0, 0.3634], ["Ga", 0.1667, 0.3333, 0.3634], ["Ga", 0.3333, 0.6667, 0.3634], ["Ga", 0.3333, 0.1667, 0.3634], ["Ga", 0.5, 0.5, 0.3634], ["Ga", 0.6667, 0.8333, 0.3634], ["Ga", 0.5, 0.0, 0.3634], ["Ga", 0.6667, 0.3333, 0.3634], ["Ga", 0.8333, 0.6667, 0.3634], ["Ga", 0.8333, 0.1667, 0.3634], ["N", 0.1667, 0.6667, 0.3502], ["N", 0.3333, 1.0, 0.3502], ["N", 0.1667, 0.1667, 0.3502], ["N", 0.3333, 0.5, 0.3502], ["N", 0.5, 0.8333, 0.3502], ["N", 0.5, 0.3333, 0.3502], ["N", 0.6667, 0.6667, 0.3502], ["N", 0.8333, 1.0, 0.3502], ["N", 0.6667, 0.1667, 0.3502], ["N", 0.8333, 0.5, 0.3502], ["N", 0.0, 0.8333, 0.3502], ["N", 1.0, 0.3333, 0.3502], ["H", 0.3333, 1.0, 0.3292], ["H", 0.1667, 0.1667, 0.3292], ["H", 0.3333, 0.5, 0.3292], ["H", 0.5, 0.8333, 0.3292], ["H", 0.6667, 0.6667, 0.3292], ["H", 0.6667, 0.1667, 0.3292], ["H", 0.8333, 0.5, 0.3292], ["H", 0.0, 0.8333, 0.3292], ["H", 1.0, 0.3333, 0.3292], ["Ga", 0.997, 0.5006, 0.9976], ["Ga", 0.1674, 0.8361, 0.9981], ["Ga", 0.0026, 0.0019, 0.0012], ["Ga", 0.1702, 0.3338, 0.9976], ["Ga", 0.3347, 0.6684, 0.9983], ["Ga", 0.3276, 0.1627, 0.0001], ["Ga", 0.5019, 0.4997, 0.008], ["Ga", 0.6673, 0.8326, 0.9993], ["Ga", 0.5002, 0.006, 0.9987], ["Ga", 0.6681, 0.3409, 0.9991], ["Ga", 0.8408, 0.6671, 0.9989], ["Ga", 0.8343, 0.1676, 0.0067], ["N", 0.1673, 0.6651, 0.012], ["N", 0.3347, 0.0004, 0.0134], ["N", 0.1668, 0.1705, 0.0141], ["N", 0.3346, 0.5026, 0.013], ["N", 0.5012, 0.8367, 0.0118], ["N", 0.4976, 0.3304, 0.0141], ["N", 0.6706, 0.6678, 0.0132], ["N", 0.8306, 0.9985, 0.014], ["N", 0.6682, 0.1723, 0.0128], ["N", 0.8339, 0.5001, 0.0137], ["N", 0.0017, 0.8347, 0.0137], ["N", 0.0036, 0.3354, 0.0121], ["Ga", 0.1666, 0.667, 0.0522], ["Ga", 0.3328, 0.9991, 0.053], ["Ga", 0.167, 0.1675, 0.0534], ["Ga", 0.3313, 0.5005, 0.0538], ["Ga", 0.4997, 0.8338, 0.0524], ["Ga", 0.4995, 0.3307, 0.0543], ["Ga", 0.6698, 0.6689, 0.054], ["Ga", 0.8333, 0.9985, 0.0542], ["Ga", 0.665, 0.1671, 0.0537], ["Ga", 0.8339, 0.5003, 0.0531], ["Ga", 0.001, 0.8332, 0.0532], ["Ga", 0.0026, 0.3361, 0.0533], ["N", 0.0, 0.5, 0.0666], ["N", 0.1667, 0.8333, 0.0666], ["N", 0.0, 0.0, 0.0666], ["N", 0.1667, 0.3333, 0.0666], ["N", 0.3333, 0.6667, 0.0666], ["N", 0.3333, 0.1667, 0.0666], ["N", 0.5, 0.5, 0.0666], ["N", 0.6667, 0.8333, 0.0666], ["N", 0.5, 0.0, 0.0666], ["N", 0.6667, 0.3333, 0.0666], ["N", 0.8333, 0.6667, 0.0666], ["N", 0.8333, 0.1667, 0.0666], ["Ga", 0.0, 0.5, 0.1068], ["Ga", 0.1667, 0.8333, 0.1068], ["Ga", 0.0, 0.0, 0.1068], ["Ga", 0.1667, 0.3333, 0.1068], ["Ga", 0.3333, 0.6667, 0.1068], ["Ga", 0.3333, 0.1667, 0.1068], ["Ga", 0.5, 0.5, 0.1068], ["Ga", 0.6667, 0.8333, 0.1068], ["Ga", 0.5, 0.0, 0.1068], ["Ga", 0.6667, 0.3333, 0.1068], ["Ga", 0.8333, 0.6667, 0.1068], ["Ga", 0.8333, 0.1667, 0.1068], ["N", 0.1667, 0.6667, 0.12], ["N", 0.3333, 1.0, 0.12], ["N", 0.1667, 0.1667, 0.12], ["N", 0.3333, 0.5, 0.12], ["N", 0.5, 0.8333, 0.12], ["N", 0.5, 0.3333, 0.12], ["N", 0.6667, 0.6667, 0.12], ["N", 0.8333, 1.0, 0.12], ["N", 0.6667, 0.1667, 0.12], ["N", 0.8333, 0.5, 0.12], ["N", 0.0, 0.8333, 0.12], ["N", 1.0, 0.3333, 0.12], ["Ga", 0.1667, 0.6667, 0.1602], ["Ga", 0.3333, 1.0, 0.1602], ["Ga", 0.1667, 0.1667, 0.1602], ["Ga", 0.3333, 0.5, 0.1602], ["Ga", 0.5, 0.8333, 0.1602], ["Ga", 0.5, 0.3333, 0.1602], ["Ga", 0.6667, 0.6667, 0.1602], ["Ga", 0.8333, 1.0, 0.1602], ["Ga", 0.6667, 0.1667, 0.1602], ["Ga", 0.8333, 0.5, 0.1602], ["Ga", 0.0, 0.8333, 0.1602], ["Ga", 1.0, 0.3333, 0.1602], ["N", 0.0, 0.5, 0.1734], ["N", 0.1667, 0.8333, 0.1734], ["N", 0.0, 0.0, 0.1734], ["N", 0.1667, 0.3333, 0.1734], ["N", 0.3333, 0.6667, 0.1734], ["N", 0.3333, 0.1667, 0.1734], ["N", 0.5, 0.5, 0.1734], ["N", 0.6667, 0.8333, 0.1734], ["N", 0.5, 0.0, 0.1734], ["N", 0.6667, 0.3333, 0.1734], ["N", 0.8333, 0.6667, 0.1734], ["N", 0.8333, 0.1667, 0.1734], ["Ga", 0.0, 0.5, 0.2136], ["Ga", 0.1667, 0.8333, 0.2136], ["Ga", 0.0, 0.0, 0.2136], ["Ga", 0.1667, 0.3333, 0.2136], ["Ga", 0.3333, 0.6667, 0.2136], ["Ga", 0.3333, 0.1667, 0.2136], ["Ga", 0.5, 0.5, 0.2136], ["Ga", 0.6667, 0.8333, 0.2136], ["Ga", 0.5, 0.0, 0.2136], ["Ga", 0.6667, 0.3333, 0.2136], ["Ga", 0.8333, 0.6667, 0.2136], ["Ga", 0.8333, 0.1667, 0.2136], ["N", 0.1667, 0.6667, 0.2268], ["N", 0.3333, 1.0, 0.2268], ["N", 0.1667, 0.1667, 0.2268], ["N", 0.3333, 0.5, 0.2268], ["N", 0.5, 0.8333, 0.2268], ["N", 0.5, 0.3333, 0.2268], ["N", 0.6667, 0.6667, 0.2268], ["N", 0.8333, 1.0, 0.2268], ["N", 0.6667, 0.1667, 0.2268], ["N", 0.8333, 0.5, 0.2268], ["N", 0.0, 0.8333, 0.2268], ["N", 1.0, 0.3333, 0.2268], ["H", 0.3333, 1.0, 0.2478], ["H", 0.1667, 0.1667, 0.2478], ["H", 0.3333, 0.5, 0.2478], ["H", 0.5, 0.8333, 0.2478], ["H", 0.6667, 0.6667, 0.2478], ["H", 0.6667, 0.1667, 0.2478], ["H", 0.8333, 0.5, 0.2478], ["H", 0.0, 0.8333, 0.2478], ["H", 1.0, 0.3333, 0.2478], ["O", 0.4043, 0.3557, 0.7243], ["O", 0.5623, 0.7002, 0.8366], ["Ho", 0.155, 0.4931, 0.7523], ["Ho", 0.9163, 0.6447, 0.7575], ["Ho", 0.5952, 0.0274, 0.701], ["O", 0.3435, 0.8098, 0.9111], ["O", 0.4085, 0.5393, 0.7759], ["Ho", 0.6591, 0.7185, 0.88], ["Ho", 0.0082, 0.2766, 0.8107], ["O", 0.7114, 0.4441, 0.759], ["O", 0.9686, 0.4873, 0.6152], ["O", 0.317, 0.1556, 0.9633], ["Ca", 0.3833, 0.4973, 0.9352], ["Ho", 0.1568, 0.1644, 0.9366], ["O", 0.0483, 0.2238, 0.657], ["Ho", 0.8173, 0.8252, 0.8163], ["O", 0.2369, 0.9427, 0.8121], ["Ho", 0.8498, 0.8337, 0.9386], ["O", 0.3187, 0.6374, 0.6146], ["Ho", 0.5205, 0.8647, 0.9392], ["O", 0.1976, 0.3492, 0.9607], ["O", 0.7988, 0.1743, 0.79], ["O", 0.634, 0.8859, 0.9001], ["O", 0.5733, 0.1616, 0.6674], ["O", 0.1166, 0.506, 0.7972], ["Ho", 0.5973, 0.9938, 0.8109], ["O", 0.4121, 0.8154, 0.7904], ["O", 0.1454, 0.3074, 0.8957], ["O", 0.3846, 0.302, 0.9161], ["O", 0.9718, 0.0488, 0.7222], ["O", 0.9887, 0.0037, 0.9104], ["Ho", 0.3485, 0.576, 0.8171], ["O", 0.9903, 0.0576, 0.8161], ["O", 0.172, 0.8343, 0.9614], ["O", 0.9318, 0.3936, 0.6717], ["O", 0.2275, 0.6398, 0.848], ["Ca", 0.7128, 0.1361, 0.8818], ["O", 0.9287, 0.25, 0.8563], ["O", 0.789, 0.1868, 0.7279], ["Ca", 0.4854, 0.3893, 0.767], ["O", 0.7059, 0.4591, 0.6701], ["O", 0.0669, 0.7164, 0.6727], ["O", 0.0307, 0.0099, 0.6153], ["O", 0.2442, 0.3566, 0.8296], ["O", 0.2149, 0.132, 0.861], ["O", 0.3498, 0.1561, 0.6142], ["Ho", 0.2099, 0.1204, 0.8167], ["O", 0.2006, 0.3525, 0.611], ["Ho", 0.8533, 0.0151, 0.6373], ["Ho", 0.4965, 0.1983, 0.9368], ["O", 0.6566, 0.8914, 0.7283], ["O", 0.349, 0.6669, 0.9598], ["Ho", 0.5108, 0.7505, 0.7596], ["O", 0.418, 0.5784, 0.889], ["Ho", 0.8945, 0.5562, 0.694], ["O", 0.6644, 0.8219, 0.617], ["O", 0.6771, 0.2764, 0.9088], ["O", 0.6479, 0.36, 0.9625], ["O", 0.6705, 0.8242, 0.9617], ["O", 0.409, 0.8773, 0.6743], ["Ho", 0.3338, 0.3456, 0.8759], ["O", 0.764, 0.0285, 0.6766], ["O", 0.574, 0.6663, 0.6722], ["Ho", 0.7608, 0.308, 0.6405], ["O", 0.401, 0.3606, 0.6632], ["O", 0.9178, 0.7069, 0.8016], ["Ho", 0.3761, 0.498, 0.6955], ["Ho", 0.1293, 0.7223, 0.8104], ["Ho", 0.1629, 0.672, 0.9387], ["Ho", 0.9535, 0.2326, 0.695], ["Ho", 0.0003, 0.7945, 0.6366], ["O", 0.1599, 0.3652, 0.7151], ["O", 0.9809, 0.4969, 0.9607], ["Ho", 0.3359, 0.9829, 0.7705], ["O", 0.8468, 0.6994, 0.7206], ["O", 0.1498, 0.7649, 0.7656], ["Ho", 0.6156, 0.5269, 0.641], ["O", 0.5255, 0.035, 0.9612], ["O", 0.2732, 0.5848, 0.6693], ["Ho", 0.8423, 0.0583, 0.7563], ["O", 0.0121, 0.5446, 0.9046], ["O", 0.5287, 0.1238, 0.7913], ["O", 0.9931, 0.0137, 0.9648], ["O", 0.7074, 0.884, 0.7853], ["Ho", 0.4768, 0.7641, 0.6434], ["O", 0.0202, 0.5489, 0.7284], ["O", 0.9073, 0.8788, 0.6631], ["Ho", 0.1177, 0.457, 0.638], ["Ho", 0.6827, 0.2398, 0.7604], ["Ho", 0.1814, 0.2033, 0.7381], ["Ho", 0.233, 0.712, 0.6964], ["Ho", 0.3936, 0.0164, 0.6393], ["O", 0.1973, 0.8552, 0.6162], ["Ho", 0.0022, 0.0793, 0.8702], ["O", 0.741, 0.6382, 0.9105], ["O", 0.6396, 0.3649, 0.614], ["O", 0.4921, 0.0992, 0.7322], ["Ho", 0.2169, 0.2133, 0.6371], ["Ho", 0.8122, 0.4906, 0.9303], ["O", 0.5507, 0.9901, 0.853], ["Ca", 0.5193, 0.2912, 0.6951], ["O", 0.0653, 0.2574, 0.7668], ["O", 0.8277, 0.1798, 0.6156], ["O", 0.849, 0.6677, 0.962], ["O", 0.5114, 0.9665, 0.6148], ["Ho", 0.4184, 0.7885, 0.8729], ["O", 0.8094, 0.6589, 0.6153], ["O", 0.8493, 0.8622, 0.8585], ["Ho", 0.7914, 0.8429, 0.6994], ["O", 0.2889, 0.1622, 0.7724], ["O", 0.3427, 0.6535, 0.7275], ["Ho", 0.0855, 0.4509, 0.8767]]}, "structure_after_r2scan": {"lattice_angstrom": [[9.567, 5.524, 0.0], [-9.567, 5.524, 0.0], [0.0, 0.0, 48.627]], "sites_fractional": [["Ga", 0.9951, 0.499, 0.5784], ["Ga", 0.1745, 0.8351, 0.579], ["Ga", 0.0057, 0.0001, 0.5778], ["Ga", 0.1686, 0.3323, 0.5747], ["Ga", 0.331, 0.6639, 0.5779], ["Ga", 0.3356, 0.1613, 0.5773], ["Ga", 0.4971, 0.4988, 0.5682], ["Ga", 0.6661, 0.833, 0.5795], ["Ga", 0.5037, 0.9947, 0.5776], ["Ga", 0.6633, 0.337, 0.578], ["Ga", 0.8304, 0.6621, 0.5785], ["Ga", 0.8335, 0.1702, 0.5786], ["N", 0.1649, 0.665, 0.5647], ["N", 0.3383, 0.998, 0.5637], ["N", 0.1703, 0.1648, 0.5635], ["N", 0.3322, 0.5011, 0.5619], ["N", 0.5005, 0.8281, 0.5639], ["N", 0.4966, 0.3308, 0.5628], ["N", 0.6669, 0.6674, 0.5641], ["N", 0.8351, 0.0005, 0.5656], ["N", 0.6657, 0.1688, 0.5649], ["N", 0.8306, 0.4992, 0.5637], ["N", 0.0013, 0.83, 0.5654], ["N", 0.0005, 0.3339, 0.564], ["Ga", 0.166, 0.6666, 0.5245], ["Ga", 0.3339, 0.9989, 0.524], ["Ga", 0.1671, 0.1658, 0.5236], ["Ga", 0.3313, 0.5008, 0.5221], ["Ga", 0.5001, 0.8326, 0.5241], ["Ga", 0.4996, 0.3305, 0.5226], ["Ga", 0.6696, 0.6699, 0.5232], ["Ga", 0.8338, 0.0006, 0.5248], ["Ga", 0.6665, 0.1667, 0.5245], ["Ga", 0.8334, 0.5001, 0.524], ["Ga", 0.0009, 0.8329, 0.5247], ["Ga", 0.999, 0.3335, 0.524], ["N", 0.0, 0.5, 0.5104], ["N", 0.1667, 0.8333, 0.5104], ["N", 0.0, 0.0, 0.5104], ["N", 0.1667, 0.3333, 0.5104], ["N", 0.3333, 0.6667, 0.5104], ["N", 0.3333, 0.1667, 0.5104], ["N", 0.5, 0.5, 0.5104], ["N", 0.6667, 0.8333, 0.5104], ["N", 0.5, 0.0, 0.5104], ["N", 0.6667, 0.3333, 0.5104], ["N", 0.8333, 0.6667, 0.5104], ["N", 0.8333, 0.1667, 0.5104], ["Ga", 0.0, 0.5, 0.4702], ["Ga", 0.1667, 0.8333, 0.4702], ["Ga", 0.0, 0.0, 0.4702], ["Ga", 0.1667, 0.3333, 0.4702], ["Ga", 0.3333, 0.6667, 0.4702], ["Ga", 0.3333, 0.1667, 0.4702], ["Ga", 0.5, 0.5, 0.4702], ["Ga", 0.6667, 0.8333, 0.4702], ["Ga", 0.5, 0.0, 0.4702], ["Ga", 0.6667, 0.3333, 0.4702], ["Ga", 0.8333, 0.6667, 0.4702], ["Ga", 0.8333, 0.1667, 0.4702], ["N", 0.1667, 0.6667, 0.457], ["N", 0.3333, 1.0, 0.457], ["N", 0.1667, 0.1667, 0.457], ["N", 0.3333, 0.5, 0.457], ["N", 0.5, 0.8333, 0.457], ["N", 0.5, 0.3333, 0.457], ["N", 0.6667, 0.6667, 0.457], ["N", 0.8333, 1.0, 0.457], ["N", 0.6667, 0.1667, 0.457], ["N", 0.8333, 0.5, 0.457], ["N", 0.0, 0.8333, 0.457], ["N", 1.0, 0.3333, 0.457], ["Ga", 0.1667, 0.6667, 0.4168], ["Ga", 0.3333, 1.0, 0.4168], ["Ga", 0.1667, 0.1667, 0.4168], ["Ga", 0.3333, 0.5, 0.4168], ["Ga", 0.5, 0.8333, 0.4168], ["Ga", 0.5, 0.3333, 0.4168], ["Ga", 0.6667, 0.6667, 0.4168], ["Ga", 0.8333, 1.0, 0.4168], ["Ga", 0.6667, 0.1667, 0.4168], ["Ga", 0.8333, 0.5, 0.4168], ["Ga", 0.0, 0.8333, 0.4168], ["Ga", 1.0, 0.3333, 0.4168], ["N", 0.0, 0.5, 0.4036], ["N", 0.1667, 0.8333, 0.4036], ["N", 0.0, 0.0, 0.4036], ["N", 0.1667, 0.3333, 0.4036], ["N", 0.3333, 0.6667, 0.4036], ["N", 0.3333, 0.1667, 0.4036], ["N", 0.5, 0.5, 0.4036], ["N", 0.6667, 0.8333, 0.4036], ["N", 0.5, 0.0, 0.4036], ["N", 0.6667, 0.3333, 0.4036], ["N", 0.8333, 0.6667, 0.4036], ["N", 0.8333, 0.1667, 0.4036], ["Ga", 0.0, 0.5, 0.3634], ["Ga", 0.1667, 0.8333, 0.3634], ["Ga", 0.0, 0.0, 0.3634], ["Ga", 0.1667, 0.3333, 0.3634], ["Ga", 0.3333, 0.6667, 0.3634], ["Ga", 0.3333, 0.1667, 0.3634], ["Ga", 0.5, 0.5, 0.3634], ["Ga", 0.6667, 0.8333, 0.3634], ["Ga", 0.5, 0.0, 0.3634], ["Ga", 0.6667, 0.3333, 0.3634], ["Ga", 0.8333, 0.6667, 0.3634], ["Ga", 0.8333, 0.1667, 0.3634], ["N", 0.1667, 0.6667, 0.3502], ["N", 0.3333, 1.0, 0.3502], ["N", 0.1667, 0.1667, 0.3502], ["N", 0.3333, 0.5, 0.3502], ["N", 0.5, 0.8333, 0.3502], ["N", 0.5, 0.3333, 0.3502], ["N", 0.6667, 0.6667, 0.3502], ["N", 0.8333, 1.0, 0.3502], ["N", 0.6667, 0.1667, 0.3502], ["N", 0.8333, 0.5, 0.3502], ["N", 0.0, 0.8333, 0.3502], ["N", 1.0, 0.3333, 0.3502], ["H", 0.3333, 1.0, 0.3292], ["H", 0.1667, 0.1667, 0.3292], ["H", 0.3333, 0.5, 0.3292], ["H", 0.5, 0.8333, 0.3292], ["H", 0.6667, 0.6667, 0.3292], ["H", 0.6667, 0.1667, 0.3292], ["H", 0.8333, 0.5, 0.3292], ["H", 0.0, 0.8333, 0.3292], ["H", 1.0, 0.3333, 0.3292], ["Ga", 0.9948, 0.5003, 0.9975], ["Ga", 0.1665, 0.8351, 0.9977], ["Ga", 0.0015, 0.0016, 0.0006], ["Ga", 0.1696, 0.3338, 0.9974], ["Ga", 0.3334, 0.6681, 0.9983], ["Ga", 0.326, 0.162, 0.9997], ["Ga", 0.5016, 0.4997, 0.0078], ["Ga", 0.6654, 0.8326, 0.9987], ["Ga", 0.4992, 0.0064, 0.998], ["Ga", 0.6671, 0.3418, 0.9987], ["Ga", 0.8395, 0.6681, 0.9981], ["Ga", 0.8337, 0.1679, 0.0061], ["N", 0.1659, 0.6644, 0.012], ["N", 0.3337, 1.0, 0.0131], ["N", 0.1655, 0.1699, 0.0138], ["N", 0.3341, 0.5024, 0.0129], ["N", 0.5003, 0.8373, 0.0116], ["N", 0.4964, 0.3299, 0.0138], ["N", 0.6699, 0.6687, 0.0129], ["N", 0.8297, 0.9985, 0.0135], ["N", 0.6674, 0.1727, 0.0124], ["N", 0.8324, 0.5012, 0.0134], ["N", 0.0012, 0.8347, 0.0133], ["N", 0.0029, 0.3356, 0.012], ["Ga", 0.1663, 0.6669, 0.0521], ["Ga", 0.3326, 0.9989, 0.0527], ["Ga", 0.1668, 0.1673, 0.0532], ["Ga", 0.3312, 0.5005, 0.0536], ["Ga", 0.4996, 0.8341, 0.0522], ["Ga", 0.4992, 0.3305, 0.054], ["Ga", 0.67, 0.6691, 0.0536], ["Ga", 0.8332, 0.9985, 0.0539], ["Ga", 0.6647, 0.1672, 0.0534], ["Ga", 0.8337, 0.5006, 0.0529], ["Ga", 0.001, 0.8332, 0.0528], ["Ga", 0.0025, 0.3361, 0.0531], ["N", 0.0, 0.5, 0.0666], ["N", 0.1667, 0.8333, 0.0666], ["N", 0.0, 0.0, 0.0666], ["N", 0.1667, 0.3333, 0.0666], ["N", 0.3333, 0.6667, 0.0666], ["N", 0.3333, 0.1667, 0.0666], ["N", 0.5, 0.5, 0.0666], ["N", 0.6667, 0.8333, 0.0666], ["N", 0.5, 0.0, 0.0666], ["N", 0.6667, 0.3333, 0.0666], ["N", 0.8333, 0.6667, 0.0666], ["N", 0.8333, 0.1667, 0.0666], ["Ga", 0.0, 0.5, 0.1068], ["Ga", 0.1667, 0.8333, 0.1068], ["Ga", 0.0, 0.0, 0.1068], ["Ga", 0.1667, 0.3333, 0.1068], ["Ga", 0.3333, 0.6667, 0.1068], ["Ga", 0.3333, 0.1667, 0.1068], ["Ga", 0.5, 0.5, 0.1068], ["Ga", 0.6667, 0.8333, 0.1068], ["Ga", 0.5, 0.0, 0.1068], ["Ga", 0.6667, 0.3333, 0.1068], ["Ga", 0.8333, 0.6667, 0.1068], ["Ga", 0.8333, 0.1667, 0.1068], ["N", 0.1667, 0.6667, 0.12], ["N", 0.3333, 1.0, 0.12], ["N", 0.1667, 0.1667, 0.12], ["N", 0.3333, 0.5, 0.12], ["N", 0.5, 0.8333, 0.12], ["N", 0.5, 0.3333, 0.12], ["N", 0.6667, 0.6667, 0.12], ["N", 0.8333, 1.0, 0.12], ["N", 0.6667, 0.1667, 0.12], ["N", 0.8333, 0.5, 0.12], ["N", 0.0, 0.8333, 0.12], ["N", 1.0, 0.3333, 0.12], ["Ga", 0.1667, 0.6667, 0.1602], ["Ga", 0.3333, 1.0, 0.1602], ["Ga", 0.1667, 0.1667, 0.1602], ["Ga", 0.3333, 0.5, 0.1602], ["Ga", 0.5, 0.8333, 0.1602], ["Ga", 0.5, 0.3333, 0.1602], ["Ga", 0.6667, 0.6667, 0.1602], ["Ga", 0.8333, 1.0, 0.1602], ["Ga", 0.6667, 0.1667, 0.1602], ["Ga", 0.8333, 0.5, 0.1602], ["Ga", 0.0, 0.8333, 0.1602], ["Ga", 1.0, 0.3333, 0.1602], ["N", 0.0, 0.5, 0.1734], ["N", 0.1667, 0.8333, 0.1734], ["N", 0.0, 0.0, 0.1734], ["N", 0.1667, 0.3333, 0.1734], ["N", 0.3333, 0.6667, 0.1734], ["N", 0.3333, 0.1667, 0.1734], ["N", 0.5, 0.5, 0.1734], ["N", 0.6667, 0.8333, 0.1734], ["N", 0.5, 0.0, 0.1734], ["N", 0.6667, 0.3333, 0.1734], ["N", 0.8333, 0.6667, 0.1734], ["N", 0.8333, 0.1667, 0.1734], ["Ga", 0.0, 0.5, 0.2136], ["Ga", 0.1667, 0.8333, 0.2136], ["Ga", 0.0, 0.0, 0.2136], ["Ga", 0.1667, 0.3333, 0.2136], ["Ga", 0.3333, 0.6667, 0.2136], ["Ga", 0.3333, 0.1667, 0.2136], ["Ga", 0.5, 0.5, 0.2136], ["Ga", 0.6667, 0.8333, 0.2136], ["Ga", 0.5, 0.0, 0.2136], ["Ga", 0.6667, 0.3333, 0.2136], ["Ga", 0.8333, 0.6667, 0.2136], ["Ga", 0.8333, 0.1667, 0.2136], ["N", 0.1667, 0.6667, 0.2268], ["N", 0.3333, 1.0, 0.2268], ["N", 0.1667, 0.1667, 0.2268], ["N", 0.3333, 0.5, 0.2268], ["N", 0.5, 0.8333, 0.2268], ["N", 0.5, 0.3333, 0.2268], ["N", 0.6667, 0.6667, 0.2268], ["N", 0.8333, 1.0, 0.2268], ["N", 0.6667, 0.1667, 0.2268], ["N", 0.8333, 0.5, 0.2268], ["N", 0.0, 0.8333, 0.2268], ["N", 1.0, 0.3333, 0.2268], ["H", 0.3333, 1.0, 0.2478], ["H", 0.1667, 0.1667, 0.2478], ["H", 0.3333, 0.5, 0.2478], ["H", 0.5, 0.8333, 0.2478], ["H", 0.6667, 0.6667, 0.2478], ["H", 0.6667, 0.1667, 0.2478], ["H", 0.8333, 0.5, 0.2478], ["H", 0.0, 0.8333, 0.2478], ["H", 1.0, 0.3333, 0.2478], ["O", 0.4082, 0.3576, 0.7239], ["O", 0.5286, 0.7264, 0.8398], ["Ho", 0.1607, 0.494, 0.7514], ["Ho", 0.9234, 0.6398, 0.7569], ["Ho", 0.601, 0.0257, 0.7014], ["O", 0.3355, 0.7939, 0.9108], ["O", 0.4145, 0.5437, 0.7763], ["Ho", 0.6545, 0.7283, 0.879], ["Ho", 0.0114, 0.281, 0.8098], ["O", 0.719, 0.44, 0.7595], ["O", 0.9707, 0.4841, 0.6157], ["O", 0.3135, 0.1529, 0.9629], ["Ca", 0.3869, 0.4992, 0.935], ["Ho", 0.1545, 0.1641, 0.9364], ["O", 0.0495, 0.2239, 0.6573], ["Ho", 0.8528, 0.8486, 0.8134], ["O", 0.2338, 0.9483, 0.811], ["Ho", 0.8429, 0.8362, 0.9377], ["O", 0.3201, 0.6351, 0.6149], ["Ho", 0.5113, 0.8607, 0.9385], ["O", 0.197, 0.3469, 0.9605], ["O", 0.8013, 0.1679, 0.7905], ["O", 0.6281, 0.8868, 0.9], ["O", 0.5785, 0.1586, 0.6676], ["O", 0.1182, 0.5083, 0.7958], ["Ho", 0.5973, 0.9796, 0.8123], ["O", 0.4096, 0.8105, 0.7904], ["O", 0.1414, 0.3108, 0.8949], ["O", 0.3785, 0.2993, 0.916], ["O", 0.978, 0.0486, 0.7232], ["O", 0.9814, 0.0088, 0.9097], ["Ho", 0.3416, 0.5806, 0.8165], ["O", 0.0071, 0.0694, 0.8134], ["O", 0.1704, 0.8268, 0.9611], ["O", 0.9348, 0.393, 0.6721], ["O", 0.219, 0.6402, 0.8474], ["Ca", 0.7094, 0.1427, 0.8815], ["O", 0.9296, 0.254, 0.8553], ["O", 0.7918, 0.1834, 0.7286], ["Ca", 0.4954, 0.3979, 0.7658], ["O", 0.7092, 0.4568, 0.6706], ["O", 0.0708, 0.7168, 0.6728], ["O", 0.0301, 0.0094, 0.6157], ["O", 0.2468, 0.3633, 0.83], ["O", 0.2101, 0.1349, 0.861], ["O", 0.3503, 0.1539, 0.6149], ["Ho", 0.2239, 0.1341, 0.8169], ["O", 0.2023, 0.3498, 0.6116], ["Ho", 0.8553, 0.0147, 0.6383], ["Ho", 0.4952, 0.2018, 0.9368], ["O", 0.663, 0.8915, 0.7289], ["O", 0.3454, 0.6646, 0.9599], ["Ho", 0.5118, 0.751, 0.7597], ["O", 0.4217, 0.5764, 0.8896], ["Ho", 0.9003, 0.5563, 0.6937], ["O", 0.6679, 0.8287, 0.6174], ["O", 0.6741, 0.283, 0.9087], ["O", 0.6444, 0.3634, 0.9622], ["O", 0.6645, 0.8235, 0.9609], ["O", 0.4142, 0.8757, 0.6745], ["Ho", 0.3292, 0.3491, 0.8763], ["O", 0.7724, 0.0297, 0.678], ["O", 0.5708, 0.6595, 0.6705], ["Ho", 0.7635, 0.3062, 0.6411], ["O", 0.4017, 0.3569, 0.6631], ["O", 0.9287, 0.7089, 0.8004], ["Ho", 0.38, 0.4972, 0.6949], ["Ho", 0.137, 0.7275, 0.8086], ["Ho", 0.1587, 0.664, 0.9385], ["Ho", 0.9576, 0.2357, 0.6954], ["Ho", 0.0015, 0.795, 0.6372], ["O", 0.1642, 0.3648, 0.7149], ["O", 0.9742, 0.4951, 0.9607], ["Ho", 0.3403, 0.9885, 0.7703], ["O", 0.8555, 0.6998, 0.7208], ["O", 0.1567, 0.7706, 0.7644], ["Ho", 0.6164, 0.5213, 0.6418], ["O", 0.5218, 0.0342, 0.9603], ["O", 0.2742, 0.5829, 0.6694], ["Ho", 0.8446, 0.0579, 0.7566], ["O", 0.0048, 0.5384, 0.9048], ["O", 0.5326, 0.1104, 0.7915], ["O", 0.9913, 0.0122, 0.9641], ["O", 0.7126, 0.8776, 0.7857], ["Ho", 0.4781, 0.7617, 0.6434], ["O", 0.0238, 0.5466, 0.7281], ["O", 0.9174, 0.8848, 0.6642], ["Ho", 0.1193, 0.4534, 0.6384], ["Ho", 0.6839, 0.2334, 0.7612], ["Ho", 0.1858, 0.2074, 0.7388], ["Ho", 0.2384, 0.7113, 0.696], ["Ho", 0.3954, 0.015, 0.6399], ["O", 0.1974, 0.8564, 0.6168], ["Ho", 0.0009, 0.087, 0.8699], ["O", 0.7422, 0.6484, 0.9089], ["O", 0.6433, 0.3634, 0.6146], ["O", 0.4992, 0.1008, 0.7323], ["Ho", 0.2162, 0.2101, 0.6375], ["Ho", 0.8093, 0.4949, 0.9296], ["O", 0.5454, 0.9991, 0.8532], ["Ca", 0.5211, 0.2872, 0.6953], ["O", 0.0686, 0.2619, 0.7662], ["O", 0.8282, 0.1776, 0.6164], ["O", 0.8435, 0.6705, 0.9611], ["O", 0.5087, 0.9646, 0.615], ["Ho", 0.4142, 0.7925, 0.871], ["O", 0.8108, 0.6594, 0.6162], ["O", 0.8374, 0.8757, 0.8552], ["Ho", 0.8084, 0.8526, 0.7012], ["O", 0.3009, 0.1718, 0.7724], ["O", 0.3472, 0.6526, 0.7271], ["Ho", 0.0819, 0.4539, 0.8758]]}, "definitions": "The barrier for holes is the channel's valence edge less the insulator's, and that for electrons is the insulator's conduction edge less the channel's. By our own rule, the glass's valence edge passes over one filled level for every 20 anions, which in oxides usually puts it 0.2 to 0.7 eV under the highest, and with nitrogen can put it further. Its conduction edge passes over up to as many empty levels that are spread over fewer than ten atoms.", "run_times": ["r²SCAN and HSE06 on the channel's crystal in our DFT code (4 atoms): 11 s on 16 vCPUs (Intel Xeon).", "melt, quench and vibrations of the glass with PET-MAD, 6 runs (98 atoms): 780 to 1,859 s each on 4 vCPUs (AMD EPYC, Intel Xeon).", "r²SCAN relaxation of the glass in our DFT code, 6 runs (98 atoms): 123 to 684 s each on 16 vCPUs (AMD EPYC).", "levels of the glass in our DFT code, once with HSE06 and twice with dielectric-dependent PBE0, 6 runs (98 atoms): 219 to 588 s each on 16 vCPUs (AMD EPYC, Intel Xeon).", "melt and quench of the insulator on the channel with PET-MAD, 10 runs (280 atoms): 613 to 1,698 s each on 16 vCPUs (AMD EPYC, Intel Xeon).", "r²SCAN relaxation of the stack in our DFT code, 10 runs (370 atoms): 505 to 1,003 s each on 16 vCPUs (AMD EPYC, Intel Xeon)."]}